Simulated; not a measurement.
{"formula": "Ge3Si2O(PO4)6", "space_group": "P-31c", "property": "spin–orbit splittings at the band edges", "method": {"name": "r²SCAN with spin–orbit coupling", "program": "dft", "known_error": "In our tests on 11 semiconductors with no atom heavier than tellurium, r²SCAN's split-off energies were typically 5% under the measured ones (in Carrier and Wei, arXiv:cond-mat/0403409), while its gaps are usually too narrow, and its spin splittings have had only one test against measurement (Sakano et al., arXiv:1205.3005)."}, "notes": ["The bands, and so the gap, were made self-consistent with spin–orbit coupling, with no atom moved.", "The crystal has an inversion, which with time reversal keeps every level twofold, so no band's spins are split.", "The remaining notes are on the crystal's structure and ground state.", "The gap in r²SCAN is typically 20 to 30% too narrow, by our tests."], "values": {"r²SCAN_gap_without_the_coupling_eV": 5.36, "r²SCAN_gap_with_the_coupling_eV": 5.36, "valence_top_at": "Γ", "conduction_bottom_at": "Γ", "valence_spin_splitting_meV": 0, "valence_spin_splitting_coefficient_α_eV_Å": 0, "conduction_spin_splitting_meV": 0, "conduction_spin_splitting_coefficient_α_eV_Å": 0}, "structure": {"cell": {"a": 7.98, "c": 16.496}, "sites": [["Ge", "2c", "1/3", "2/3", 0.25], ["Ge", "4f", "1/3", "2/3", 0.5241], ["Si", "4e", 0, 0, 0.1531], ["P", "12i", 0.0475, 0.3855, 0.3922], ["O", "2a", 0, 0, 0.25], ["O", "12i", 0.0463, 0.207, 0.8828], ["O", "12i", 0.1155, 0.5405, 0.9105], ["O", "12i", 0.1373, 0.4717, 0.311], ["O", "12i", 0.1988, 0.4445, 0.4592]], "relaxed_in": "r²SCAN", "starting_structure": "a measured one from the Crystallography Open Database"}, "ground_state": {"method": "r²SCAN", "program": "dft", "energy_above_hull_meV_per_atom": 0, "magnetic_order": "none"}, "notes_on_the_results": {"notes": ["Without the coupling, neither edge is a threefold level that lies clear of the other bands, so no split-off energy is given."]}, "run_times": {"this_property": ["r²SCAN+SOC single point with band energies (72 atoms, 12 k-points, with a search for the band edges over many further k-points): 50 s on 16 vCPUs (AMD EPYC)."]}}